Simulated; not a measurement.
{"formula": "RhIn6Sb2", "space_group": "P-62m", "property": "plasma frequency and Fermi velocity", "method": {"name": "r²SCAN+rVV10", "program": "The DFT code and BoltzTraP2 26.3.1", "known_error": "In our tests on 28 metals, its plasma frequencies missed the measured ones by 13% in the median and were mostly too high, most of all in the magnets Fe and FeSn, at 1.7 and 2.6 times the measured."}, "notes": ["BoltzTraP2 interpolated the bands from 528 irreducible k-points. The sums over the Fermi surface are at 300 K, without spin–orbit coupling. The plasma frequency is Drude's, unscreened. All electrons are taken to have one mean free path λ, which isn't calculated. Correlations that make electrons heavier are left out."], "structure": {"cell": {"a": 7.744, "c": 4.225}, "sites": [["Rh", "1a", 0, 0, 0], ["In", "3f", 0.3658, 0, 0], ["In", "3g", 0.7631, 0, 0.5], ["Sb", "2d", "1/3", "2/3", 0.5]], "relaxed_in": "r²SCAN+rVV10", "starting_structure": "a calculated one from the Alexandria database"}, "values": {"plasma_frequency_eV": 4.63, "rms_fermi_velocity_1e5_m_per_s": 7.63, "resistivity_times_mean_free_path_1e-16_ohm_m2": 18.2, "lowest_plasma_frequency_eV": 4.52, "highest_plasma_frequency_eV": 4.83, "resistivity_times_mean_free_path_along_best_axis_1e-16_ohm_m2": 16.7, "resistivity_times_mean_free_path_along_worst_axis_1e-16_ohm_m2": 19.1}, "ground_state": {"method": "r²SCAN+rVV10", "program": "dft", "energy_above_hull_meV_per_atom": 121, "magnetic_order": "none"}, "notes_on_the_results": {"notes": ["The plasma frequency is 4.52 eV in the ab plane and 4.83 along c, with a root mean square of 4.63. On their own k-mesh, these sums have 0.34 states per eV and atom at the Fermi level.", "The resistivity times λ is 19.1 × 10⁻¹⁶ Ω m² in the ab plane and 16.7 along c, with a harmonic mean of 18.2."]}, "run_times": {"this_property": ["r²SCAN+rVV10 single point with band energies (9 atoms, 225 k-points, bands at 42 k-points): 21 s on 4 vCPUs (Intel Xeon).", "r²SCAN+rVV10 single point with band energies, 6 runs (9 atoms, 225 k-points): from 7 s (bands at 108 k-points) to 34 s (bands at 528 k-points) on 16 vCPUs, summing to 1.9 min.", "BoltzTraP2, band interpolation and Boltzmann transport, 4 runs (9 atoms): from 7 s (7 bands, 42 irreducible k-points) to 9 s (8 bands, 528 irreducible k-points) on 4 vCPUs (AMD EPYC), summing to 30 s.", "Together these used 34 vCPU-minutes."]}}